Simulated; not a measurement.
{"property": "capture of carriers at a defect's level", "host": "bulk 2H-MoS₂", "formula": "MoS2", "space_group": "P6_3/mmc", "defect": "Cl on a site of S", "symbol": "Cl_S", "level": "(+1/0)", "series": ["Capture at the levels of Cl_S in bulk 2H-MoS₂", "Capture at the (+1/0) level of Cl_S in bulk 2H-MoS₂, alone and with a neighbouring defect", "Capture at the (+1/0) level of defects on a site of S in bulk 2H-MoS₂", "Capture at the (+1/0) level of Cl on an anion's site, in several hosts"], "method": "Every value is calculated by DFT, and not measured, in our plane-wave PAW DFT code. Each is under its method's name: the screened hybrid HSE06; DD-r²SCAN, which is r²SCAN with a share of 1/ε∞ = 0.084 of unscreened exact exchange; the middle-range hybrid HISS; or plain r²SCAN, whose gap is too narrow. The cell has 120 sites, on the measured lattice (Physical Review B 65, 0921051, 2002), with one mean-value k-point and smooth cutoffs centred on 390 eV (HSE06 and HISS) and 450 eV (DD-r²SCAN and r²SCAN). Each charge's start came from a search of many sites, shapes and spins in r²SCAN and HSE06, on an earlier build. HSE06 relaxed those starts. To find two states that a downhill path joins, one charge's structure is then given the other charge and relaxed. Each method relaxed both states at those spins, and followed each along the line through the minima, with closed shells kept unpolarised. Lower electronic states were searched for at both minima's structures, and not at the other points. The points take a looser SCF tolerance than the default, which moved a test's energy by under 0.2 meV. Where the carrier leaves its orbital on the defect, the difference of the two curves is extended as a straight line. Levels have Kumagai and Oba's correction (Phys. Rev. B 89, 195205), and count from that method's own band edges. The ions beyond the cell are added, as a second vibration that a point charge displaces, to the relaxation energies, Huang–Rhys factors, light, barriers and cross-sections. Cross-sections follow Alkauskas, Yan and Van de Walle (Phys. Rev. B 90, 075202), on each method's anharmonic curves. All take HSE06's electron–phonon coupling with the bands within 26 meV of the edge, uncorrected for the cell's charge, and a point charge's Sommerfeld factor at HSE06's harmonic mean mass. That analysis is by our own code. There is no spin–orbit coupling, dispersion term, vibrational entropy or narrowing of the gap by vibrations.", "lab_check": {"result": "This kind missed most of the marks that were set before it was compared with measurements. Only its levels passed. The figures are HSE06's, mostly for Si, Ge and GaN, and no gate oxide or silicon nitride was checked.", "levels": "Passed in HSE06 and DD-r²SCAN, and missed in the other two. 55 of 57 were found, and missed by 0.13 eV on average (10% of the gap), and by up to 0.67. DD-r²SCAN's missed by 0.13, HISS's by 0.18 and r²SCAN's by 0.28. Differences within a host missed by 0.14 eV, which is 90% of their mean size, though those over 0.2 eV had the right sign in 93% of pairs. The only three in oxides (Ga₂O₃ and ZnO) were all about 0.4 eV too shallow (34 to 71% of their depth). HSE06's gaps of GaN and AlN are 8% too narrow, and the other hybrids' 5 to 16% too wide. Oxides' gaps may be further off.", "relaxation_energies": "Missed. 20 were too large by 0.17 eV on average (53% of the measured mean), as an offset and not a factor, and the other hybrids' were larger still. In GaN about 0.07 eV of that comes from how the measured ones are defined. Changes within a host were good to 28%, and those over 0.1 eV had the right sign in 96% of pairs. Ten phonon energies were 37% too low, largely as they leave out the ions beyond the cell.", "light": "Missed. All 16 energies were too low, by 0.45 eV on average (17%; DD-r²SCAN's missed by 12% and HISS's by 11%) and by up to 1.3 in ZnO, though changes over 0.2 eV within a host all had the right sign. Ten widths in GaN were within 11% on average, but their order was unreliable.", "cross_sections": "Missed badly. 30 of 44 got a value. The 16 that release under three times their relaxation energy were off by a median factor of 10, and by up to 10⁵. The other 14 were off by a median factor of about 6,000, and by up to 10¹⁰ or more, nearly all too low, as were all 7 at attractive centres.", "barriers": "Missed. The cross-sections' own had a value for only 11, which missed by 0.02 eV on average, or as much as their size. Of the 16 classical barriers on the curves, 8 were under 0.1 eV, and the rest were 0.12 to 2.3 eV. So a high barrier or a small cross-section here doesn't show that the real capture is slow."}, "known_error": "A random sample, of 69 levels of 25 defects, was repeated in HSE06 in a cell about twice as large, at one k-point. In gaps over 2 eV the levels moved by 0.3% of the gap on average, the relaxation energies by 1.5% of their mean and the barriers by 5% of theirs. In narrower gaps those were 1.3%, 7% and 27%, the last mostly in a few cases. Cross-sections typically moved under twofold, but at worst by over 10⁵ (in Ge). By the later, fuller set of those repeats, about one in nine distances between the minima, and one in seven Huang–Rhys factors, moved by 10% or more. Searching 26 crossings in all coordinates changed their barriers by about 20% of their mean, and lowered 5 by over 0.1 eV. In a small cell, VASP's HSE06 repeated 172 sums of the two relaxation energies to 0.3% of their mean in the wider gaps, and to 0.5% in the narrower. In one more it ended in another electronic state, and was 55% higher. A barrier that rests on an extended curve is rough. Searching 61 defects again, with three times the random moves, found a lower state at 7 of their 183 stable charges (4%).", "definitions": "Q is the mass-weighted distance along the straight line from the higher charge's minimum (x = 0) to the lower's (x = 1). A charge's relaxation energy is its energy at the other's structure above its own minimum. Its phonon energy is from the cell's curvature along Q about that minimum, and its Huang–Rhys factor counts the phonons in its relaxation. A barrier on the curves is the least classical energy at which the two states meet, with the carrier at its band's edge. Tunnelling or a crossing off the line can make a real activation energy far lower, and a repulsive centre's field adds to it. Marcus's is (released − λ)²/4λ, for the mean relaxation energy λ, where the two are within twofold. A capture is inverted if it releases more than the final charge's relaxation energy. Light's energies are vertical ones, between the level and that band's edge. They're given where they lie in the gap and both charges keep the carrier on the defect, and don't show that it glows. A width is at half height, for a Gaussian. It takes one vibration along the line for all those in the cell, and so is narrower than they would give wherever soft and stiff ones both take part. A cross-section is for direct capture by many phonons alone, into one final structure, and is the coefficient over √(3kT/m), with the density-of-states mass. It leaves out capture through excited or hydrogen-like states, other vibrations, Auger capture and light, so a real one can be far larger. The carrier is taken to be in its band, though many oxides trap holes by themselves. A host's atom between the sites, with an empty site beside it, has sometimes just swung aside by about 1 Å, with its bonds whole. A small v is a vacancy.", "notes_with_values_in_HSE06_unless_they_name_another_method": ["Some of these results are doubtful; see the notes after them."], "band_gap_eV": {"HSE06": 1.34, "DD-r²SCAN": 1.37, "HISS": 1.33, "r²SCAN": 0.99}, "level_above_valence_band_eV": {"HSE06": 0.85, "DD-r²SCAN": 0.83, "HISS": 0.76, "r²SCAN": 0.69}, "distance_between_the_minima_u½Å": {"HSE06": 1.87, "DD-r²SCAN": 1.75, "HISS": 1.89, "r²SCAN": 1.55}, "longest_move_of_an_atom_Å": {"HSE06": 0.18, "DD-r²SCAN": 0.17, "HISS": 0.17, "r²SCAN": 0.16}, "states": [{"charge": 1, "net_spin_μB": 0, "structure_in_HSE06": "One Cl lies on a 3-fold site of S, with 3 Mo at 2.45 Å and 1 S at 3.10 Å.", "relaxation_energy_eV": {"HSE06": 0.32, "DD-r²SCAN": 0.27, "HISS": 0.33, "r²SCAN": 0.22}, "phonon_energy_meV": {"HSE06": 32, "DD-r²SCAN": 32, "HISS": 32, "r²SCAN": 32}, "Huang_Rhys_factor": {"HSE06": 9.8, "DD-r²SCAN": 8.6, "HISS": 10.0, "r²SCAN": 7.0}}, {"charge": 0, "net_spin_μB": 1, "structure_in_HSE06": "One Cl lies on a 3-fold site of S, with 3 Mo at 2.46 to 2.74 Å and 2 S at 3.08 Å.", "relaxation_is_a_rough_one_from_an_extended_curve_in": "r²SCAN", "relaxation_energy_eV": {"HSE06": 0.15, "DD-r²SCAN": 0.13, "HISS": 0.13, "r²SCAN": 0.1}, "phonon_energy_meV": {"HSE06": 19, "DD-r²SCAN": 19, "HISS": 19, "r²SCAN": 18}, "Huang_Rhys_factor": {"HSE06": 7.6, "DD-r²SCAN": 6.9, "HISS": 6.5, "r²SCAN": 5.6}}], "electron_capture": {"reaction": "Cl_S(+1) + e⁻ → Cl_S(0)", "centre": "attractive", "energy_released_eV": {"HSE06": 0.49, "DD-r²SCAN": 0.53, "HISS": 0.56, "r²SCAN": 0.3}, "barrier_rests_on_an_extended_curve_in": "HSE06, DD-r²SCAN and r²SCAN", "barrier_on_the_curves_eV": {"HSE06": "0.2 to 0.3, by where the extension begins", "DD-r²SCAN": "0.6 to 1.2, by where the extension begins", "HISS": "not found, as too few points count", "r²SCAN": "0.1 to 0.2, by where the extension begins"}, "emitted_light_eV": {"HSE06": 0.34, "DD-r²SCAN": 0.4, "HISS": 0.44}, "its_width_at_0_K_eV": {"DD-r²SCAN": 0.1, "HISS": 0.07}, "absorbed_light_that_frees_the_carrier_eV": {"HSE06": 0.8, "DD-r²SCAN": 0.81, "HISS": 0.89, "r²SCAN": 0.52}, "no_cross_section": "The curves give none."}, "hole_capture": {"reaction": "Cl_S(0) + h⁺ → Cl_S(+1)", "centre": "neutral", "energy_released_eV": {"HSE06": 0.85, "DD-r²SCAN": 0.83, "HISS": 0.76, "r²SCAN": 0.69}, "barrier_rests_on_an_extended_curve_in": "r²SCAN", "barrier_on_the_curves_eV": {"HSE06": 0.18, "DD-r²SCAN": 0.22, "HISS": 0.11, "r²SCAN": 0.15}, "emitted_light_eV": {"HSE06": 0.53, "DD-r²SCAN": 0.56, "HISS": 0.43, "r²SCAN": 0.47}, "its_width_at_0_K_eV": {"HSE06": 0.22, "DD-r²SCAN": 0.21, "HISS": 0.23, "r²SCAN": 0.2}, "absorbed_light_that_frees_the_carrier_eV": {"HSE06": 1.0, "DD-r²SCAN": 0.97, "HISS": 0.89}, "doubts_on_the_cross_section": "The coupling along the line is very weak, as it is where symmetry forbids it, so other vibrations, or a band just past the edge, may carry the capture.", "direct_multiphonon_cross_section_at_300_K_cm²": {"HSE06": 9.1e-20, "DD-r²SCAN": 3.6e-20, "HISS": 6e-19, "r²SCAN": 2.1e-19}, "its_range_among_the_hybrids_in_decades": 1.2, "in_HSE06": {"coupling_eV_per_u½Å": 0.0018, "coupling_taken_at": "Cl_S(0)", "Sommerfeld_factor_at_300_K": 1.0, "coefficient_at_300_K_cm³_per_s": 1.3e-12, "cross_section_cm²": {"150 K": 3.8e-21, "450 K": 4.2e-19}, "its_activation_energy_near_300_K_eV": 0.11}}, "agreement_between_methods": {"the_level_lies": {"in the gap's upper half": "HSE06, DD-r²SCAN, HISS and r²SCAN"}, "the_electron's_capture_is": {"inverted": "HSE06, DD-r²SCAN, HISS and r²SCAN"}, "the_hole's_capture_is": {"inverted": "HSE06, DD-r²SCAN, HISS and r²SCAN"}, "range_of_λ_among_the_hybrids_as_percent_of_its_mean": 13}, "atoms_in_HSE06": {"orbital_that_takes_the_carrier": "By Löwdin's projections at x = 0.5 and one k-point, which can make like atoms differ, it has 45% on Mo2 (mostly d), 9% on Mo3 (mostly d), 8% on Mo1 (mostly d) and 8% on Cl1 (mostly p), and 5% on the half of the atoms that is furthest from the defect.", "bonds_and_near_distances_that_change_most_Å_from_+1_to_0": ["Mo2–Cl1 2.448 → 2.743", "S1–Mo2 2.388 → 2.359", "S2–Mo2 2.378 → 2.360", "Mo2–S3 2.379 → 2.361", "Mo5–S3 2.394 → 2.407", "Mo4–S2 2.394 → 2.407"], "columns": "atom | place at x = 0, in Å from the defect's middle | move to x = 1, in Å | moments at x = 0 and 1, in μB | Bader charges likewise", "nearest_atoms": ["Cl1 | 0.00 0.00 0.00 | 0.13 0.07 -0.11 | 0.00 0.09 | -0.51 -0.54", "Mo1 | 1.60 -0.93 1.60 | 0.00 0.01 -0.02 | 0.00 0.09 | 1.31 1.30", "Mo2 | -1.60 -0.93 1.60 | -0.05 -0.03 0.11 | 0.00 0.69 | 1.31 1.29", "Mo3 | 0.00 1.85 1.60 | 0.01 0.00 -0.02 | 0.00 0.10 | 1.31 1.30", "S1 | 0.00 0.00 3.10 | -0.01 0.00 -0.01 | 0.00 0.00 | -0.65 -0.70", "Mo4 | 0.00 -3.65 1.62 | 0.01 -0.02 0.00 | 0.00 -0.04 | 1.31 1.31", "Mo5 | -3.16 1.82 1.62 | -0.01 0.02 0.00 | 0.00 -0.04 | 1.31 1.31", "S2 | -1.60 -2.73 3.15 | 0.01 -0.06 0.04 | 0.00 0.02 | -0.63 -0.66", "S3 | -3.16 -0.02 3.15 | -0.04 0.04 0.04 | 0.00 0.02 | -0.63 -0.66"]}, "curves_in_HSE06": {"columns": "x | Q in u½Å | the cell's energy in eV above its own minimum, of Cl_S(+1) | of Cl_S(0). Brackets mark a point that the curve leaves out, as one charge's electrons are changing their state there or before it, and a dash one that wasn't obtained.", "points": ["-1.74 | -3.25 | 2.665 | –", "-1.39 | -2.60 | 1.457 | –", "-1.01 | -1.89 | 0.656 | –", "-0.60 | -1.13 | 0.199 | (0.368)", "0.00 | 0.00 | 0.000 | (0.147)", "0.25 | 0.47 | 0.025 | 0.086", "0.50 | 0.93 | 0.092 | 0.039", "0.75 | 1.40 | 0.192 | 0.010", "1.00 | 1.87 | 0.316 | 0.000", "1.95 | 3.63 | 0.927 | 0.139", "2.97 | 5.55 | 1.741 | 0.586", "4.09 | 7.64 | 2.767 | 1.385", "5.31 | 9.91 | (4.068) | 2.577"]}, "host_crystal": {"primitive_cell_Å": ["3.1690 0.0000 0.0000", "-1.5845 2.7444 0.0000", "0.0000 0.0000 12.3240"], "supercell_matrix": [[4, 0, 0], [0, -1, -1], [3, 5, 0]], "nearest_image_Å": 12.7, "means_over_directions_in_r²SCAN": {"optical_permittivity": 11.87, "static_permittivity": 12.0, "mean_longitudinal_optical_phonon_meV": 49}, "masses_of_one_band_and_valley_in_HSE06": {"electron": {"density_of_states": 1.8, "harmonic_mean": 0.58}, "hole": {"density_of_states": 0.68, "harmonic_mean": 0.67}}}, "notes_on_the_results": {"notes_with_values_in_HSE06_unless_they_name_another_method": ["In HSE06 the carrier changes its orbital on the defect between the minima. The curves keep to one orbital, so barriers beyond that change are less sure."]}, "run_times": ["HSE06 relaxation and search for lower electronic states in our DFT code, 3 runs (120 atoms): 25 to 33 s each on one H100.", "HSE06 in our DFT code: both charges' relaxations, the points of both curves, and the searches for lower electronic states (120 atoms): 169 s on one H100.", "HSE06 relaxation of the perfect supercell, and band edges in the primitive cell, in our DFT code (120 atoms): 14 s on one H100.", "HSE06 electron–phonon couplings with the band edges in our DFT code (120 atoms): 76 s on one H100.", "DD-r²SCAN in our DFT code: both charges' relaxations, the points of both curves, and the searches for lower electronic states (120 atoms): 295 s on one H100.", "DD-r²SCAN relaxation of the perfect supercell, and band edges in the primitive cell, in our DFT code (120 atoms): 14 s on one H200.", "HISS in our DFT code: both charges' relaxations, the points of both curves, and the searches for lower electronic states (120 atoms): 358 s on one H100.", "HISS relaxation of the perfect supercell, and band edges in the primitive cell, in our DFT code (120 atoms): 29 s on one H100.", "r²SCAN in our DFT code: both charges' relaxations, the points of both curves, and the searches for lower electronic states (120 atoms): 866 s on 32 vCPUs (AMD EPYC 9755).", "r²SCAN relaxation of the perfect supercell, and band edges in the primitive cell, in our DFT code (120 atoms): 13 s on 32 vCPUs (AMD EPYC)."]}